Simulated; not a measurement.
{"property": "how strain changes a point defect's energies", "host": "rock-salt TiN", "formula": "TiN", "defect": "Pt on a site of Ti", "symbol": "Pt_Ti", "method": "Plane-wave PAW DFT, in a supercell of 128 sites with 6×6×6 k-points, Methfessel–Paxton smearing of 0.2 eV and the defect's own symmetry, at 0 K and without vibrations, dispersion or spin–orbit coupling. It started on that site and was rattled and relaxed, and no other site was searched. PBEsol relaxed the atoms to 0.005 eV/Å without strain, and to 0.01 at each strain of the series. r²SCAN and RPBE each moved the atoms again, without strain. Each method has its own lattice and elastic constants, and its cutoff's middle is 510 eV in PBEsol, 570 eV in r²SCAN and 510 eV in RPBE. Each relaxed cell was searched for lower electronic states of that symmetry. A strained one starts from the unstrained structure and magnetic order, so another form may come lower under strain. Dipoles come from the stress less the perfect supercell's, averaged over the defect's own symmetry.", "known_error": "On about 4×4×4 k-points the main method (PBEsol, or RPBE in Fe, Co and Ni) missed 63 measured volumes of solutes and vacancies in elemental metals by just over 25% of their mean size on average, with every clear sign right, which narrowly fails a mark that was set beforehand. It was worst in iron and for both vacancies that were checked, whose contractions came out about twice the measured ones. No compound was checked. The series' departures from straight lines depend on the k-mesh, and are unsure.", "definitions": "Strain and stress are positive in tension. The conventional cell's a lies along x and its b in the plane of x and y, and tensors are listed as xx, yy, zz, yz, xz and xy. The elastic dipole is minus the formation energy's slope in the strain, with the atoms' chemical potentials fixed. The relaxation volume is that energy's slope in the pressure, where 1 Å³ is 6.24 meV/GPa. It's the crystal's change of volume at a fixed number of sites. An atom's listed neighbours are only its nearest, and may leave out bonds that are over about a tenth longer. Under biaxial strain the crystal is a film on the named plane with a free face, and under uniaxial stress a bar along the named direction with free sides, both by linear elasticity. Slopes are for the printed orientation under each equivalent plane or direction. The series takes at each sign the one that lowers the energy most, as if the defect could turn.", "notes": [], "host_crystal": {"space_group": "Fm-3m", "a_b_c_Å": {"PBEsol": [4.204, 4.204, 4.204], "r²SCAN": [4.232, 4.232, 4.232], "RPBE": [4.274, 4.274, 4.274]}, "volume_per_atom_Å3": {"PBEsol": 9.29, "r²SCAN": 9.47, "RPBE": 9.76}, "bulk_modulus_GPa": {"PBEsol": 301, "r²SCAN": 296, "RPBE": 262}, "elastic_constants_in_PBEsol_GPa": {"C11": 644, "C12": 129, "C44": 173}}, "structure_in_PBEsol": {"point_group_within_0.04_Å": "4mm", "in_words": "One Pt has 1 N at 1.92 Å, and lies 0.47 Å from a site of Ti, which in the perfect crystal has 6 neighbours at a mean 2.10 Å.", "nearest_atoms_Å": ["Pt 0.00 0.00 0.00", "N -1.92 0.00 0.00"]}, "Bader_charges_and_volumes_in_PBEsol": "Pt +0.19 e and 14.7 Å³; the perfect host's N -1.73 e and 10.8 Å³; the perfect host's Ti +1.73 e and 7.8 Å³", "elastic_dipole_eV": {"PBEsol": [15.3, 10.2, 10.2, 0.0, 0.0, 0.0], "r²SCAN": [15.8, 10.8, 10.8, 0.0, 0.0, 0.0], "RPBE": [14.8, 10.3, 10.3, 0.0, 0.0, 0.0]}, "relaxation_volume_Å3": {"PBEsol": 6.3, "r²SCAN": 6.7, "RPBE": 7.2}, "slopes_of_the_formation_energy": {"meV_per_%_of_biaxial_strain": {"(0 0 1), (0 1 0)": {"PBEsol": -214, "r²SCAN": -219, "RPBE": -204}, "(1 0 0)": {"PBEsol": -142, "r²SCAN": -146, "RPBE": -138}}, "meV_per_%_of_strain_under_uniaxial_stress": {"[1 0 0]": {"PBEsol": -119, "r²SCAN": -119, "RPBE": -109}, "[0 1 0], [0 0 1]": {"PBEsol": -59, "r²SCAN": -60, "RPBE": -56}}}, "agreement_of_the_methods": "Each of the defect's volumes and slopes has 3 methods. Of the 5 that aren't close to zero, they agree on every sign, and their range is a median 7% of the largest size.", "series_in_PBEsol": {"hydrostatic_pressure": {"volume_change_%": [-1.5, 0.0, 1.5], "pressure_GPa": [4.67, 0.0, -4.36], "defect": {"change_in_formation_energy_meV": [180, 0, -177], "mean_distance_from_Pt_to_its_1_nearest_N_Å": [1.921, 1.923, 1.925]}}, "biaxial_strain_on_(0 0 1)_unless_another_is_named": {"strain_%": [-2.0, -1.0, 0.0, 1.0, 2.0], "stress_GPa": [-16.43, -7.69, 0.0, 6.76, 12.67], "volume_change_per_unit_strain": 1.6, "defect": {"plane": ["(1 0 0)", "(1 0 0)", null, "(0 0 1)", "(0 0 1)"], "change_in_formation_energy_meV": [230, 130, 0, -224, -469], "mean_distance_from_Pt_to_its_1_nearest_N_Å": [1.939, 1.93, 1.923, 1.93, 1.938]}}, "uniaxial_stress_along_[1 0 0]_unless_another_is_named": {"strain_%": [-1.0, 0.0, 1.0], "stress_GPa": [-6.35, 0.0, 5.67], "volume_change_per_unit_strain": 0.67, "defect": {"direction": ["[0 1 0]", null, "[1 0 0]"], "change_in_formation_energy_meV": [50, 0, -128], "mean_distance_from_Pt_to_its_1_nearest_N_Å": [1.927, 1.923, 1.931]}}}, "run_times": ["PBEsol relaxation, in the DFT code (128 atoms): 124 s on 32 vCPUs (AMD EPYC 9755).", "PBEsol relaxation and search for lower states of the perfect supercell, in the DFT code (128 atoms): 64 s on 32 vCPUs (AMD EPYC).", "PBEsol relaxation and search for lower states, in the DFT code (128 atoms): 1,037 s on 32 vCPUs (Intel Xeon).", "PBEsol relaxations and searches for lower states under strain of the perfect supercell, in the DFT code, 5 runs (128 atoms): 137 to 881 s each on 32 vCPUs (AMD EPYC, Intel Xeon).", "PBEsol relaxations and searches for lower states under strain, in the DFT code, 3 runs (128 atoms): 1,026 to 2,840 s each on 32 vCPUs (AMD EPYC, Intel Xeon).", "r²SCAN relaxation and search for lower states of the perfect supercell, in the DFT code (128 atoms): 95 s on 32 vCPUs (AMD EPYC).", "r²SCAN relaxation and search for lower states, in the DFT code (128 atoms): 487 s on 32 vCPUs (AMD EPYC).", "RPBE relaxation and search for lower states of the perfect supercell, in the DFT code (128 atoms): 60 s on 32 vCPUs (AMD EPYC).", "RPBE relaxation and search for lower states, in the DFT code (128 atoms): 583 s on 32 vCPUs (Intel Xeon)."]}